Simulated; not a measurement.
{"formula": "ErZn12", "space_group": "I4/mmm", "property": "surface energy and work function", "of": {"face": "(1 0 0)", "terminations": ["Zn, with Zn at 0.62 Å and 4 Zn at 0.91 Å beneath it as cut", "ErZn4, with Zn at 1.27 Å beneath it as cut"]}, "method": {"name": "r²SCAN on a slab", "program": "our DFT code", "known_error": "In our r²SCAN tests, work functions were 0.2 eV too low on average and up to 0.7 (37 faces of 16 crystals), and five elements' mean surface energies within 21% of measurement; compounds' are untested."}, "notes": ["The surface stress is rough: in our test on one face of a metal, it went from 0.8 to 1.9 N/m with the mesh and the thickness.", "The cut breaks 42.6 Zn–Zn (2.54 to 3.13 Å) and 15.7 Er–Zn (3.09 to 3.34 Å) bonds per nm², for the two new faces together.", "The slab's two sides differ, so its energy and stress are their means, and any pair of numbers is in the order of the terminations.", "The slab is bare and stoichiometric. A learned potential (PET-OMat) chose its cut and starting positions, from which r²SCAN relaxed it, with its middle held. A reconstruction may have been missed, and no other thickness was tried.", "The remaining notes are on the crystal's structure and ground state.", "Er is calculated as trivalent, with its 4f electrons held in the core, so their moment and levels are left out. Its PAW file is pslibrary's, regenerated with an added f projector that was set by agreement with VASP."], "caution": "Some of these results are doubtful; see the notes after them.", "values": {"mean_surface_energy_J_per_m2": 1.16, "work_function_eV": [4.26, 4.41], "mean_tensile_surface_stress_averaged_over_directions_N_per_m": 2.1, "outer_atoms_move_out_from_slab_middle_A": [{"Zn": -0.24}, {"Zn": {"least": 0.06, "greatest": 0.18}, "Er": -0.09}]}, "structure": {"cell": {"a": 8.725, "c": 5.112}, "sites": [["Er", "2a", 0, 0, 0], ["Zn", "8f", 0.25, 0.25, 0.25], ["Zn", "8i", 0.354, 0, 0], ["Zn", "8j", 0.2831, 0.5, 0]], "relaxed_in": "r²SCAN", "starting_structure": "a measured one from the Crystallography Open Database", "slab": {"atoms": 39, "thickness_A": 13.1, "surface_cell": {"a": 5.11, "b": 8.72, "gamma": 90.0}}}, "ground_state": {"method": "r²SCAN", "program": "our DFT code", "energy_above_hull_meV_per_atom": 0, "magnetic_order_without_4f_moments": "none"}, "notes_on_the_results": {"notes": ["Relaxing moves Zn atoms by up to 1.3 Å, so the values are of a face that has rearranged, and may no longer end as it was cut.", "Another cut of this face gives 1.18 J/m², as the mean of its two sides."]}, "run_times": {"this_property": ["The learned potential PET-OMat, first guess at the structure, which DFT may not use (13 atoms): 9 s on 4 vCPUs (Intel Xeon).", "The learned potential PET-OMat, screening and relaxations of candidate slabs, 3 runs (at most 112 atoms): from 86 s (1 face) to 8.3 min (12 faces) on 16 vCPUs (AMD EPYC), summing to 11 min.", "Our DFT code, r²SCAN relaxation in a fixed cell, 2 runs (cell with vacuum, 5 steps): 6 s (39 atoms, 36 k-points) and 10 s (78 atoms, 20 k-points) on one H100 GPU.", "Our DFT code, r²SCAN relaxation in a fixed cell, 6 runs (cell with vacuum): from 58 s (26 atoms, 64 k-points, 4 steps) to 6.6 min (78 atoms, 18 k-points, 5 steps) on 16 vCPUs, summing to 15 min.", "Our DFT code, r²SCAN single point, 2 runs: 82 s (13 atoms, 1,215 k-points) and 5.3 min (39 atoms, 81 k-points, cell with vacuum) on 4 vCPUs (Intel Xeon 6975P-C).", "Our DFT code, r²SCAN single point, 12 runs: from 16 s (13 atoms, 11×11×11 k-mesh) to 5.8 min (78 atoms, 45 k-points, cell with vacuum) on 16 vCPUs, summing to 27 min.", "Our DFT code, r²SCAN single point (26 atoms, 630 k-points): 6 s on one H100 GPU.", "Together these used 15 vCPU-hours and 23 s of an H100.", "These runs were for 8 cuts of its faces together."]}}